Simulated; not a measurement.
{"formula": "HfB12", "space_group": "Fm-3m", "property": "relaxed structure and formation energy", "method": {"name": "r²SCAN", "program": "dft", "known_error": "On alloys and other crystals with few anions or none in our tests, it missed measured formation enthalpies by 0.05 eV per atom and volumes by 1.5% on average."}, "notes": ["A learned potential took the relaxation's first steps, and DFT finished it. No distortion of lower symmetry was looked for, except any that an order of spins or orbitals brings, so the crystal may be unstable against one.", "The values with spin–orbit coupling rest on a further run, with no atom moved. All the others leave it out.", "The hull is built from a list of measured and predicted phases of these elements, in the same method. Most of those were relaxed by a learned potential and then loosely by DFT, which in a few left the potential's cell as it was.", "In our tests the cohesive energies of 22 transition metals missed by 0.4 eV per atom on average, and a compound carries its elements' errors in proportion.", "The states at the Fermi level are averaged over about 0.1 eV.", "The formation energy is relative to hcp Hf and α-rhombohedral B.", "Our list of phases has no other structure of this formula, so none was compared."], "structure": {"cell": {"a": 7.373}, "sites": [["Hf", "4a", 0, 0, 0], ["B", "48i", 0.5, 0.1698, 0.1698]], "relaxed_in": "r²SCAN", "before_relaxation": {"source": "a calculated one from the Materials Project", "space_group": "Fm-3m", "cell": {"a": 7.37}, "sites": [["Hf", "4a", 0, 0, 0], ["B", "48i", 0.5, 0.1698, 0.1698]]}}, "values": {"formation_energy_eV_per_atom": -0.195, "energy_above_hull_meV_per_atom": 52, "cohesive_energy_eV_per_atom": 6.4, "band_gap_eV": 0.0, "states_at_fermi_level_per_eV_per_atom": 0.1, "unenhanced_sommerfeld_coefficient_mJ_per_K2_per_mol_of_atoms": 0.22, "density_g_per_cm3": 5.11, "volume_Å3_per_atom": 7.71, "magnetic_order": "none", "formation_energy_with_spin_orbit_eV_per_atom": -0.193, "band_gap_with_spin_orbit_eV": 0.0, "states_at_fermi_level_with_spin_orbit_per_eV_per_atom": 0.1, "dimensions_of_bonding": 3, "is_polar": false, "nearest_neighbours_Å": {"B–B": 1.67, "Hf–B": 2.74}, "neighbours": {"Hf": "24 B at 2.74 Å", "B": "5 B (1 at 1.67 and 4 at 1.77 Å) and 2 Hf at 2.74 Å"}, "lowest_mixture_of_other_formulas": [{"formula": "B", "share_of_atoms": 0.769}, {"formula": "HfB2", "space_group": "P6/mmm", "share_of_atoms": 0.231, "formation_energy_eV_per_atom": -1.07, "structure_is_from": "the Materials Project"}], "energy_above_that_mixture_meV_per_atom": 52}, "notes_on_the_results": {"notes": ["The relaxed crystal is itself among the listed phases, one from the Materials Project, and the Materials Project or the COD lists a sample in its space group.", "No moments survive from a start with parallel spins."]}, "run_times": {"relaxation_and_ground_state": ["r²SCAN single point, 4 runs (13 atoms): from 2 s (7×7×7 k-mesh, light settings) to 5 s (5×5×5 k-mesh, spin-polarised) on 4 vCPUs (AMD EPYC), summing to 14 s.", "r²SCAN relaxation (13 atoms, 7×7×7 k-mesh, 4 steps): 5 s on 4 vCPUs (AMD EPYC).", "r²SCAN single point with band energies (13 atoms, 432 k-points, bands at 96 k-points): 4 s on 4 vCPUs (AMD EPYC).", "r²SCAN single point with density of states (13 atoms, 6×6×6 k-mesh, 12×12×12 k-mesh for the density of states): 3 s on 4 vCPUs (AMD EPYC).", "r²SCAN+SOC single point with density of states (13 atoms, 6×6×6 k-mesh, 12×12×12 k-mesh for the density of states): 20 s on 16 vCPUs (Intel Xeon).", "Together these used 7.1 vCPU-minutes."]}}